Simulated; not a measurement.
{"formula": "C6H4N2O", "space_group": "P2_1/c", "property": "electric field gradients and quadrupole couplings", "method": {"name": "r²SCAN+rVV10", "program": "dft", "known_error": "In our tests on 74 crystals, 83 quadrupole couplings of various elements lay typically 10% from the measured ones, and within 25% four times in five, though small ones can be far off."}, "notes": ["The gradients are for atoms at rest. Vzz is the tensor's principal value of largest size. A coupling is the size of eQVzz/h, for the isotope's tabulated quadrupole moment Q (Stone, IAEA, INDC(NDS)-0833, 2021). A site's number counts its element's sites in the structure's order.", "Our tests had no ²H, and no ¹⁴N in a molecule. Where water or a CH₃, NH₃ or NH₄ group turns, a measured coupling is an average, and can be far smaller.", "The remaining notes are on the crystal's structure and ground state.", "In a crystal of molecules, the gap in r²SCAN+rVV10 was typically 35 to 45% narrower than by G₀W₀ in our tests."], "values": {"sites": {"C1": {"Vzz_1e21_V_per_m2": -3.63, "asymmetry": 0.04}, "C2": {"Vzz_1e21_V_per_m2": -1.85, "asymmetry": 0.13}, "C3": {"Vzz_1e21_V_per_m2": 3.25, "asymmetry": 0.3}, "C4": {"Vzz_1e21_V_per_m2": 3.27, "asymmetry": 0.31}, "C5": {"Vzz_1e21_V_per_m2": -2.97, "asymmetry": 0.09}, "C6": {"Vzz_1e21_V_per_m2": -3.0, "asymmetry": 0.07}, "H1": {"Vzz_1e21_V_per_m2": 2.75, "asymmetry": 0.08, "isotope": "2H", "quadrupole_coupling_size_MHz": 0.19, "highest_NQR_line_MHz": 0.146}, "H2": {"Vzz_1e21_V_per_m2": 2.78, "asymmetry": 0.07, "isotope": "2H", "quadrupole_coupling_size_MHz": 0.192, "highest_NQR_line_MHz": 0.148}, "H3": {"Vzz_1e21_V_per_m2": 2.78, "asymmetry": 0.09, "isotope": "2H", "quadrupole_coupling_size_MHz": 0.192, "highest_NQR_line_MHz": 0.148}, "H4": {"Vzz_1e21_V_per_m2": 2.65, "asymmetry": 0.1, "isotope": "2H", "quadrupole_coupling_size_MHz": 0.183, "highest_NQR_line_MHz": 0.142}, "O": {"Vzz_1e21_V_per_m2": 24.7, "asymmetry": 0.62, "isotope": "17O", "quadrupole_coupling_size_MHz": 15.3, "highest_NQR_line_MHz": 4.31}, "N1": {"Vzz_1e21_V_per_m2": -7.9, "asymmetry": 0.11, "Vzz_axis": "towards a neighbouring C", "isotope": "14N", "quadrupole_coupling_size_MHz": 3.9, "highest_NQR_line_MHz": 3.03}, "N2": {"Vzz_1e21_V_per_m2": 2.98, "asymmetry": 0.3, "Vzz_axis": "towards a neighbouring O", "isotope": "14N", "quadrupole_coupling_size_MHz": 1.47, "highest_NQR_line_MHz": 1.21}}}, "structure": {"cell": {"a": 7.708, "b": 5.955, "c": 11.332, "beta": 88.79}, "sites": [["C", "4e", 0.0913, 0.2287, 0.3915], ["C", "4e", 0.1876, 0.112, 0.956], ["C", "4e", 0.2355, 0.158, 0.0719], ["C", "4e", 0.2348, 0.5942, 0.4055], ["C", "4e", 0.3264, 0.4995, 0.6338], ["C", "4e", 0.3255, 0.7469, 0.4707], ["H", "4e", 0.2016, 0.1845, 0.6143], ["H", "4e", 0.2007, 0.6348, 0.3158], ["H", "4e", 0.372, 0.0255, 0.2223], ["H", "4e", 0.3717, 0.5924, 0.9381], ["O", "4e", 0.4511, 0.6518, 0.1444], ["N", "4e", 0.0123, 0.0974, 0.3398], ["N", "4e", 0.3697, 0.7011, 0.5842]], "relaxed_in": "r²SCAN+rVV10", "starting_structure": "a measured one from the Crystallography Open Database"}, "ground_state": {"method": "r²SCAN+rVV10", "program": "dft", "energy_above_hull_meV_per_atom": 423, "magnetic_order": "none"}, "notes_on_the_results": {"notes": ["By Löwdin's projections, N1's p orbital along the axis of Vzz holds 1.49 electrons, and the two across it 1.11 each on average; N2's p orbital along the axis of Vzz holds 1.03 electrons, and the two across it 1.25 each on average. These counts move charge from anions to cations, so they compare only between sites with like neighbours, and to about 0.03 electron. In our tests such counts followed large changes of a gradient, but not always those of about 10%.", "The remaining notes are on the crystal's structure and ground state.", "Its volume ends 6% smaller than in the measured structure from which it began. The calculation leaves out thermal and zero-point expansion."]}, "run_times": {"this_property": ["r²SCAN+rVV10 single point with electric field gradients (52 atoms, 80 k-points): 19 s on 16 vCPUs (Intel Xeon).", "r²SCAN+rVV10 single point (52 atoms, 80 k-points): 35 s on 16 vCPUs (Intel Xeon).", "Together these used 14 vCPU-minutes."]}}